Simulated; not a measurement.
{"formula": "Ba3Mn2WO9", "space_group": "P-3m1", "property": "surface energy and work function", "of": {"face": "(1 0 -1 1)", "termination": "half a plane of BaO, with MnO2 at 0.73 Å beneath it as cut"}, "method": {"name": "r²SCAN on a slab", "program": "dft", "known_error": "In our r²SCAN tests on four faces of Fe and Ni, work functions were 0.25 to 1.0 eV too low, and Fe's mean surface energy matched measurement; other magnets' are untested."}, "notes": ["The slab was started in the crystal's magnetic order, and no other was tried at the face.", "The surface stress is rough: in our test on one face of a metal, it went from 0.8 to 1.9 N/m with the mesh and the thickness.", "The moments are sizes, for each element's outermost atoms, however deep those lie. Each is within a sphere whose radius is about 0.4 of its atom's shortest bond, so a change in that bond at the face changes the value by that alone.", "The cut leaves half of one plane on each side, and a face that ends in a whole plane can have very different values.", "The cut breaks 24.6 Ba–O (2.81 to 2.89 Å) and 10.3 Mn–O (1.96 to 2.15 Å) bonds per nm², for the two new faces together.", "In r²SCAN+U (U = 1.7 eV on Mn and 3 eV on W) the crystal is a metal. Here it's relaxed and cut without the U, which our slabs keep only for closed shells, or for magnets with a clear gap. The slab's d or f electrons may still have settled in other orbitals than the crystal's, which isn't checked directly.", "The slab's atoms weren't shaken in DFT, so any distortion that orders the orbitals at the face may have been missed. In our tests with a U on six faces whose ions have a choice of orbitals, shaking lowered two surface energies, by 12 and 23%.", "The slab is bare and stoichiometric. A learned potential (PET-OMat) chose its cut and starting positions, from which r²SCAN relaxed it. A reconstruction may have been missed, and no other thickness was tried.", "The values leave out spin–orbit coupling.", "The remaining notes are on the crystal's structure and ground state.", "Without a U, r²SCAN can turn an insulating oxide or halide with moments into a metal.", "r²SCAN can give a metal moments that are too large, or that the real one lacks, and can choose the wrong order."], "caution": "Some of these results are doubtful; see the notes after them.", "structure": {"cell": {"a": 5.689, "c": 7}, "sites": [["Ba", "1a", 0, 0, 0], ["Ba", "2d", "1/3", "2/3", 0.325], ["Mn", "2d", "1/3", "2/3", 0.8467], ["W", "1b", 0, 0, 0.5], ["O", "3e", 0.5, 0, 0], ["O", "6i", 0.1602, 0.8398, 0.6587]], "relaxed_in": "r²SCAN", "starting_structure": "a calculated one from the Alexandria database", "slab": {"atoms": 90, "thickness_A": 12.1, "surface_cell": {"a": 5.69, "b": 17.12, "gamma": 90.0}}}, "values": {"surface_energy_J_per_m2": 1.04, "work_function_eV": null, "tensile_surface_stress_averaged_over_directions_N_per_m": -0.3, "outer_atoms_move_out_from_slab_middle_A": {"Ba": -0.01, "O": 0.37}, "moment_within_spheres_of_topmost_atoms_μB": {"Mn": {"least": 2.62, "greatest": 3.49}}, "their_moment_within_spheres_in_the_crystal_μB": {"Mn": 3.41}}, "ground_state": {"method": "r²SCAN", "program": "dft", "energy_above_hull_meV_per_atom": 7, "magnetic_order": "ferromagnetic"}, "notes_on_the_results": {"notes": ["The crystal has next to no gap, but the slab has one of 0.29 eV, and its Fermi level is taken at the middle of that. So its levels are unreliable, and aren't given as values.", "Another cut of this face gives 1.07 J/m², as the mean of its two sides.", "The remaining notes are on the crystal's structure and ground state.", "The Mn ions lie on a symmetry axis and, by a rough count from the net moment, may have their d level partly filled, and no run started from a Jahn–Teller distortion that alternates from ion to ion. So r²SCAN could have missed a gap that needs such a distortion, or an order of the orbitals or charges."]}, "run_times": {"this_property": ["The learned potential PET-OMat, first guess at the structure, which DFT may not use (15 atoms): 9 s on 4 vCPUs (Intel Xeon).", "The learned potential PET-OMat, screening and relaxations of candidate slabs, 3 runs (at most 96 atoms): from 1.9 min (1 face) to 4.8 min (12 faces) on 16 vCPUs (AMD EPYC), summing to 10 min.", "r²SCAN relaxation in a fixed cell, 5 runs (spin-polarised, cell with vacuum): from 45 s (30 atoms, 49 k-points, 6 steps) to 4.8 min (90 atoms, 21 k-points, 9 steps) on 16 vCPUs (AMD EPYC), summing to 13 min.", "r²SCAN single point, 10 runs (spin-polarised): from 23 s (15 atoms, 10×10×10 k-mesh) to 5.2 min (30 atoms, 680 k-points) on 16 vCPUs (AMD EPYC), summing to 27 min.", "r²SCAN single point with band energies, 3 runs (bands at 18 k-points, spin-polarised, cell with vacuum): from 3.5 min (45 atoms, 60 k-points) to 6.2 min (90 atoms, 40 k-points) on 16 vCPUs (AMD EPYC), summing to 15 min.", "Together these used 17 vCPU-hours.", "These runs were for 5 cuts of its faces together."]}}